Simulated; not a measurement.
{"formula": "NdNiC2", "space_group": "Amm2", "property": "surface energy and work function", "of": {"face": "(0 1 1)", "terminations": ["half a plane of Nd, with C at 0.55 Å beneath it as cut", "half a plane of Nd, with Ni at 1.41 Å beneath it as cut"]}, "method": {"name": "r²SCAN on a slab", "program": "our DFT code", "known_error": "In our r²SCAN tests, work functions were 0.2 eV too low on average and up to 0.7 (37 faces of 16 crystals), and five elements' mean surface energies within 21% of measurement; compounds' are untested."}, "notes": ["The slab has no spin, so any moment that Ni would take up at the face is left out.", "The surface stress is rough: in our test on one face of a metal, it went from 0.8 to 1.9 N/m with the mesh and the thickness.", "The cut leaves half of one plane on each side, and a face that ends in a whole plane can have very different values.", "The cut breaks 27.4 Nd–C (2.75 to 2.77 Å), 20.5 Nd–Ni (3.04 to 3.05 Å) and 6.8 Ni–C (1.96 Å) bonds per nm², for the two new faces together.", "The slab's two sides differ, so its energy and stress are their means, and any pair of numbers is in the order of the terminations.", "The slab is bare and stoichiometric. A learned potential (PET-OMat) chose its cut and starting positions, from which r²SCAN relaxed it, with its middle held. A reconstruction may have been missed, and no other thickness was tried.", "The remaining notes are on the crystal's structure and ground state.", "Nd is calculated as trivalent, with its 4f electrons held in the core, so their moment and levels are left out. Its PAW file is pslibrary's, regenerated with an added f projector that was set by agreement with VASP."], "caution": "Some of these results are doubtful; see the notes after them.", "values": {"mean_surface_energy_J_per_m2": 1.85, "work_function_eV": [1.99, 2.1], "mean_tensile_surface_stress_averaged_over_directions_N_per_m": 0.1, "outer_atoms_move_out_from_slab_middle_A": [{"Nd": -0.05}, {"Nd": -0.06}]}, "structure": {"cell": {"a": 3.856, "b": 4.51, "c": 6.084}, "sites": [["Nd", "2a", 0, 0, 0], ["Ni", "2b", 0.5, 0, 0.3886], ["C", "4e", 0.5, 0.1506, 0.6981]], "relaxed_in": "r²SCAN", "starting_structure": "a calculated one from the Materials Project", "slab": {"atoms": 32, "thickness_A": 14.5, "surface_cell": {"a": 3.79, "b": 7.71, "gamma": 90.0}}}, "ground_state": {"method": "r²SCAN", "program": "our DFT code", "energy_above_hull_meV_per_atom": 0, "magnetic_order_without_4f_moments": "none"}, "notes_on_the_results": {"notes": ["Those differ slightly, which adds to the error of any difference between the runs, and can by itself fail a check.", "Another cut of this face gives 1.77 J/m², as the mean of its two sides."]}, "run_times": {"this_property": ["The learned potential PET-OMat, first guess at the structure, which DFT may not use (4 atoms): 7 s on 4 vCPUs (AMD EPYC).", "The learned potential PET-OMat, screening and relaxations of candidate slabs, 3 runs (at most 112 atoms): from 25 s (1 face) to 2.2 min (12 faces) on 16 vCPUs, summing to 3.4 min.", "Our DFT code, r²SCAN relaxation in a fixed cell, 5 runs (cell with vacuum): from 32 s (16 atoms, 100 k-points, 5 steps) to 1.7 min (32 atoms, 48 k-points, 5 steps) on 16 vCPUs, summing to 5.2 min.", "Our DFT code, r²SCAN single point, 6 runs: from 20 s (8 atoms, 1,836 k-points) to 3.2 min (24 atoms, 150 k-points, cell with vacuum) on 16 vCPUs (Intel Xeon), summing to 8.6 min.", "Our DFT code, r²SCAN single point, 3 runs (4 atoms): from 47 s (3,825 k-points) to 1.8 min (3,750 k-points) on 4 vCPUs, summing to 4.0 min.", "Our DFT code, r²SCAN single point (32 atoms, 108 k-points, cell with vacuum): 3.9 min on 16 vCPUs (Intel Xeon).", "Together these used 5.9 vCPU-hours.", "These runs were for 5 cuts of its faces together."]}}